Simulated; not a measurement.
{"formula": "MnF3", "space_group": "P4_2/mnm", "property": "relaxed structure and formation energy", "method": {"name": "r²SCAN+U (U = 1.7 eV on Mn)", "program": "dft", "known_error": "On oxides and halides with a U in our tests, it missed measured formation enthalpies by 0.03 eV per atom and volumes by 1% on average. Its competing phases and elements may have used any of our builds. Put on one zero, their energies agreed within 0.13 meV per atom in nine of ten, but about one magnetic run in fifty ended in another state."}, "notes": ["A learned potential took the relaxation's first steps, and DFT finished it. No distortion of lower symmetry was looked for, except any that an order of spins or orbitals brings, so the crystal may be unstable against one.", "The hull is built from a list of measured and predicted phases of these elements, in the same method. Most of those were relaxed by a learned potential and then loosely by DFT, which in a few left the potential's cell as it was.", "The energies of the metals with a U, and of O₂, F₂ and Cl₂, each have a shift that is fitted to measured formation enthalpies.", "In our tests on fluorides of Cr and Co, the method favoured the metal's higher valence by about 0.2 eV per metal atom, which bears on the energy above the hull.", "A label such as F1 counts that element's sites, in the structure's order.", "The formation energy is relative to Mn's fitted energy and F₂'s fitted energy.", "In our tests on five chlorides and bromides, the gap in r²SCAN with a U was up to 1.5 eV too narrow. We have tested no fluoride, whose gap may be several eV too narrow.", "r²SCAN+U can choose the wrong magnetic order, or give one to a crystal that really has none."], "caution": "Some of these results are doubtful; see the notes after them.", "values": {"formation_energy_eV_per_atom": -2.73, "energy_above_hull_meV_per_atom": 45, "band_gap_eV": 1.43, "gap_is_direct": true, "least_direct_gap_eV": 1.43, "density_g_per_cm3": 3.66, "volume_Å3_per_atom": 12.71, "magnetic_order": "antiferromagnetic", "kind_of_order_is_decided_in_this_method": true, "net_moment_μB_per_formula_unit": 0.0, "dimensions_of_bonding": 3, "is_polar": false, "nearest_neighbours_Å": {"Mn–F": 1.83}, "neighbours": {"Mn": "6 F (2 at 1.83, 2 at 1.92 and 2 at 2.10 Å) [MnF₆ octahedron, uneven bonds, angles 78 to 96°]", "F1": "2 Mn at 1.92 Å (102° apart)", "F2": "2 Mn at 1.83 and 2.10 Å (139° apart)"}, "shortest_distances_of_other_pairs_Å": {"Mn–Mn": 2.97}, "lowest_mixture_of_other_formulas": [{"formula": "Mn2F7", "space_group": "P2_1", "share_of_atoms": 0.562, "formation_energy_eV_per_atom": -2.565, "structure_is_from": "the Materials Project"}, {"formula": "Mn2F5", "space_group": "P-1", "share_of_atoms": 0.438, "formation_energy_eV_per_atom": -2.855, "structure_is_from": "our own calculations"}], "energy_above_that_mixture_meV_per_atom": -38}, "measured": ["Measured on MnF3 (triclinic, distorted rhombohedral, P-1): density 3.66 g/cm³ (powder, X-ray diffraction).", "Measured on MnF3 (C2/c): formation enthalpy -261 kcal/mol (298.15 K).", "Measured on MnF3 (C2/c): volume 12.55 Å³/atom (diffraction)."], "structure": {"cell": {"a": 4.899, "c": 8.47}, "sites": [["Mn", "4e", 0, 0, 0.1755], ["F", "4f", 0.1744, 0.1744, 0], ["F", "8j", 0.1963, 0.1963, 0.3202]], "relaxed_in": "r²SCAN+U (U = 1.7 eV on Mn)", "before_relaxation": {"source": "a calculated one from the Materials Project", "space_group": "P4_2/mnm", "cell": {"a": 5, "c": 8.776}, "sites": [["Mn", "4e", 0, 0, 0.1737], ["F", "4f", 0.1732, 0.1732, 0], ["F", "8j", 0.1993, 0.1993, 0.3138]]}}, "notes_on_the_results": {"notes": ["Through its 6 F, Mn shares an edge with 1 Mn, and corners with 4 Mn (Mn–F–Mn 139°).", "The crystal lies 45 meV per atom above another structure of this formula, a measured one (COD 2310706) in space group C2/c. That structure has a formation energy of −2.774 eV per atom and 12.6 Å³ per atom, and is listed with 8 atoms in its primitive cell. On its own mesh of k-points, that structure's gap is 0.8 eV in r²SCAN+U (a full calculation may find another magnetic order, and a gap that differs by about 1 eV).", "Occupations of the d shells' natural orbitals, out of 1 for each spin, with U = 1.7 eV on Mn: Mn, majority 0.99 × 3, 0.96, 0.39 and minority 0.20, 0.12, 0.08, 0.06 × 2.", "The electrons with a U may settle in several states, and this is the lowest that a search found in this cell.", "The band gap is direct, at Z. The conduction bands are as low at A, to within 0.01 eV."]}, "run_times": {"relaxation_and_ground_state": ["The learned potential PET-OMat, first guess at the structure, which DFT may not use (16 atoms): 14 s on 4 vCPUs (AMD EPYC).", "r²SCAN+U single point, 13 runs (spin-polarised): from 11 s (16 atoms, 36 k-points, light settings) to 33 s (16 atoms, 192 k-points) on 4 vCPUs (Intel Xeon), summing to 4.6 min.", "r²SCAN+U single point, 9 runs (spin-polarised): from 5 s (32 atoms, 32 k-points, light settings) to 38 s (32 atoms, 128 k-points) on 16 vCPUs, summing to 2.0 min.", "r²SCAN+U search for the lowest filling of the orbitals, 2 runs (16 atoms, 18 k-points, spin-polarised, light settings): 15 to 30 s each on 4 vCPUs (Intel Xeon).", "r²SCAN+U relaxation, 2 runs (spin-polarised, 7 steps): 13 s (32 atoms, 32 k-points) and 18 s (16 atoms, 75 k-points) on 16 vCPUs.", "r²SCAN+U single point with band energies, 2 runs (16 atoms, 256 k-points, spin-polarised): 10 s (bands at 22 k-points) and 24 s (bands at 58 k-points) on 16 vCPUs.", "Together these used 71 vCPU-minutes."]}}